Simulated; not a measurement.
{"title": "Selective deposition: the packing of a layer of EtSH [ethanethiol] on amorphous HfO₂ with 6.7 OH per nm²", "series": [{"series": "Selective deposition: a layer of EtSH [ethanethiol] on each surface", "what_changes": "the surface"}, {"series": "Selective deposition: a layer of each inhibitor on amorphous HfO₂ with 6.7 OH per nm²", "what_changes": "the inhibitor"}], "layer": "a layer of C₂H₅S from EtSH, held by S–Hf bonds, in place of some of the face's OH", "equation": "EtSH + OH* → C₂H₅S* + H₂O", "notation": "A star marks what is bound to the surface.", "method": {"slab": "The slab was cut from a glass that the learned potential PET-MAD-S 1.6 quenched from the melt, and that r²SCAN+rVV10 relaxed to zero stress. Its lower part is held, and carries three split water molecules. That potential placed the water, and annealed the slab, and r²SCAN+rVV10 then chose among several forms. For this record DFT relaxed all but the 49 held atoms of the slab's 105 (Hf₂₈H₁₄O₆₃), in a periodic cell of 11.05 by 10.82 Å at 92° (1.19 nm²) that is 30 Å high.", "dft": "Plane-wave PAW DFT in our DFT code, with a cutoff of 540 eV (around which the plane waves fade out), the Γ point alone, Gaussian smearing of 0.01 eV and a dipole correction. Each gas is one molecule in a box, at the same cutoff. Structures were converged on r²SCAN+rVV10's own forces, nearly always to 0.04 eV/Å, and to 0.1 unless a doubt says otherwise, by our optimiser, in which a learned potential only chooses the next point. Each energy is then a single point with a search for lower electronic states, magnetic ones included. The values in HSE06-D3(BJ), optB88-vdW, rev-vdW-DF2 and ωB97M-V are such single points on r²SCAN+rVV10's structures, and not those methods' own minima or saddles. VASP 6.6.1 repeated r²SCAN+rVV10's single points, with its own PAW datasets and a cutoff of 600 eV.", "form": "Its form is the product of a first reaction on the clean face: condensation of its S–H with the face's O–H group.", "search": "Molecules were added one at a time, from 405 starts in all, which the potential PET-MAD (PET-MAD-S 1.6, learned from r²SCAN without spin), with D3(BJ) added, relaxed and ranked. In that search each took the lowest site that was left, and the earlier ones kept theirs, though DFT may have preferred other sites at each coverage. The best were also annealed from 450 K with a second learned potential. At each listed coverage DFT took a few steps from the best few of each search, and relaxed the lowest. A lower packing may exist."}, "known_errors": ["This method's transition states missed our check against measurements: r²SCAN+rVV10 put 18 of 19, mostly of small molecules on silicon and metals, lower against the gas than experiments do, and was off by 0.38 eV on average (76% of their mean size, or 3.7 decades in a rate at 250 °C), and rev-vdW-DF2 by 0.30 eV (59%). A second check judged r²SCAN+rVV10's mean errors by pass marks that we fixed beforehand. Its measurements are mostly of small molecules, and its desorptions mostly of weakly bound ones, near 200 K. The 55 free-energy barriers to desorption from metals were 22% off, mostly too high, which passes, but is no better than guessing one value for all (rev-vdW-DF2 was 30% off, mostly too low, and misses). Without Au and Ag r²SCAN+rVV10's error is 32%, which would miss. The 31 on bare oxides and graphite were 18% off, which passes (rev-vdW-DF2 was 29% off, and misses). The 20 prefactors of desorption were 1.5 decades off, mostly too high, which only just passes, but is no better than guessing one value for all. The 16 free-energy barriers to a first reaction on metals were 26% off, mostly too low, which misses (rev-vdW-DF2 was 26% off, mostly too low, and misses). The 14 free-energy barriers to a layer's decomposition on metals were 51% off, mostly too high, which misses, and is no better than guessing one value for all (rev-vdW-DF2 was 50% off, and misses). The worst was four times too high, in a perfect layer that left its fragments no free site, and 3 more layers gave no value. The 10 chances that a precursor reacts at a collision were 4.2 decades off, too high in 8, which misses, and is no better than guessing one value for all (rev-vdW-DF2 was 4.0 decades off, too high in 8, and misses). About half of those references are our estimates from the dose that saturates a face, whereas the calculation is for its best site. The 12 chances that H₂ or CH₄ reacts at a collision with a metal were 1.6 decades off, too high in 12, which passes (rev-vdW-DF2 was 1.0 decades off, too high in 10, and passes). The 43 full layers' densities were 27% off, which misses. On metals the outcome was right for 42 of 43 molecules that react on heating, and 18 of 27 that leave whole, which misses. Another 5 of its slowest cases hadn't ended. No rate was checked for a precursor of Mo, Ru or Hf, on a native oxide, or for any precursor on a layer.", "Of 30 random early layers that were searched again, twice as hard and from another seed, 28 (nine on conductors) were compared in r²SCAN+rVV10, as the other two had since been given another form. The full layer's count changed in 10 (36%), by one molecule in seven and by two in three, so its density is rough. At the same coverage the mean energy of adding moved by 0.05 eV on average (4% of its mean size), either way. The first molecule's moved by over 0.1 eV in five, and by 0.69 eV (32%) at most.", "This is one patch of 1.2 nm² of one glass, whose sites differ from each other and from other patches'.", "Every molecule takes one form, that of the first on the clean face, and counts only if it lies about as close to the face as that. Later reactions, such as further bonds to the face or cross-links, are left out, as are the barriers to adding each molecule. The cell holds a whole number of molecules, so the density comes in steps of 0.84 per nm². A real layer has disorder and gaps that so small a cell can't show.", "Energies are electronic ones, extrapolated to no smearing, with no zero-point, thermal or entropy terms and no spin–orbit coupling. They hold for this slab and coverage, and the slab's size wasn't varied for this case.", "These are calculated steps on ideal slabs, and no forecast of whether or where a film grows, even where the methods agree. A rule that we built on such steps called 22 of 50 published cases of selective deposition rightly (44%), where always saying “no selectivity” gets 25."], "coverages": {"about": "An energy of adding is the equation's, for each molecule that was added since the row before, and is negative where that is favourable. Heights are those of each molecule's top atom above the clean face's four highest heavy atoms. The hidden share and the widest opening (a circle's diameter) are of the molecules' van der Waals spheres, seen from straight above. The spacing is the mean distance to the nearest molecule's foot. Charges are Bader's, for each molecule's largest fragment. All but the energies are r²SCAN+rVV10's.", "in_order": [{"molecules": 0, "per_nm2": 0.0, "protons_on_the_face": {"O–H": 8}, "dipole_e_Å": 0.45, "levels_from_the_vacuum_eV": {"highest_filled": -5.68, "lowest_empty": -1.4}}, {"molecules": 1, "per_nm2": 0.8, "energy_of_adding_eV": {"r²SCAN+rVV10": 0.02, "rev-vdW-DF2": 0.06, "optB88-vdW": 0.02, "HSE06-D3(BJ)": -0.23, "ωB97M-V": 0.03, "r²SCAN+rVV10 in VASP": 0.03}, "bonds_to_the_face": {"S–Hf": {"for_each_molecule": 2.0, "mean_Å": 2.68}}, "heights_Å": [2.5], "spacing_Å": 10.8, "hidden_share": 0.17, "widest_opening_Å": 10.0, "charge_e": -0.61, "protons_on_the_face": {"O–H": 7}, "dipole_e_Å": 0.35, "levels_from_the_vacuum_eV": {"highest_filled": -5.84, "lowest_empty": -1.52}}, {"molecules": 2, "per_nm2": 1.7, "bonds_to_the_face": {"S–Hf": {"for_each_molecule": 1.5, "mean_Å": 2.64}}, "heights_Å": [2.0, 2.1], "spacing_Å": 4.6, "hidden_share": 0.37, "widest_opening_Å": 6.2, "charge_e": -0.62, "protons_on_the_face": {"O–H": 6}, "dipole_e_Å": 0.21, "levels_from_the_vacuum_eV": {"highest_filled": -5.64, "lowest_empty": -1.76}}, {"molecules": 3, "per_nm2": 2.5, "bonds_to_the_face": {"S–Hf": {"for_each_molecule": 1.7, "mean_Å": 2.65}}, "heights_Å": [1.7, 2.1, 4.2], "spacing_Å": 4.0, "hidden_share": 0.55, "widest_opening_Å": 5.1, "charge_e": -0.6, "protons_on_the_face": {"O–H": 5}, "dipole_e_Å": 0.23, "levels_from_the_vacuum_eV": {"highest_filled": -5.76, "lowest_empty": -1.84}}, {"molecules": 4, "per_nm2": 3.3, "is": "the full layer", "bonds_to_the_face": {"S–Hf": {"for_each_molecule": 1.8, "mean_Å": 2.65}}, "heights_Å": [1.9, 2.1, 2.7, 3.7], "spacing_Å": 3.6, "hidden_share": 0.74, "widest_opening_Å": 2.4, "charge_e": -0.59, "protons_on_the_face": {"O–H": 4}, "dipole_e_Å": 0.23, "levels_from_the_vacuum_eV": {"highest_filled": -5.71, "lowest_empty": -1.82}}, {"molecules": 5, "per_nm2": 4.2, "is": "one more than the full layer", "bonds_to_the_face": {"S–Hf": {"for_each_molecule": 1.8, "mean_Å": 2.64}}, "heights_Å": [2.2, 2.4, 2.5, 3.0, 4.2], "spacing_Å": 3.2, "hidden_share": 0.77, "widest_opening_Å": 2.9, "charge_e": -0.59, "protons_on_the_face": {"O–H": 3}, "dipole_e_Å": 0.12, "levels_from_the_vacuum_eV": {"highest_filled": -5.35, "lowest_empty": -2.02}}]}, "full_layer": {"criterion": "By our own criterion the layer is full once further molecules would each gain over 0.5 eV less than the first, on average. That is the least limit that we use.", "molecules": 4, "per_nm2": 3.3, "count_by_each_method_among_the_listed_coverages": {"r²SCAN+rVV10": 4, "rev-vdW-DF2": 4, "optB88-vdW": 5, "HSE06-D3(BJ)": 4, "ωB97M-V": 5}}, "values": [{"quantity": "the energy of adding the first molecule", "eV": {"r²SCAN+rVV10": 0.02, "rev-vdW-DF2": 0.06, "optB88-vdW": 0.02, "HSE06-D3(BJ)": -0.23, "ωB97M-V": 0.03, "r²SCAN+rVV10 in VASP": 0.03}, "agreement": "The slab's 5 methods with dispersion disagree on the sign, and span 0.29 eV."}, {"quantity": "the mean energy of adding a molecule, up to the full layer", "eV": {"r²SCAN+rVV10": 0.04, "rev-vdW-DF2": 0.04, "optB88-vdW": -0.02, "HSE06-D3(BJ)": -0.19, "ωB97M-V": 0.02, "r²SCAN+rVV10 in VASP": 0.05}, "agreement": "The slab's 5 methods with dispersion disagree on the sign, and span 0.23 eV, or 575% of r²SCAN+rVV10's value."}], "structure": {"about": "The full layer as r²SCAN+rVV10 relaxed it, in Å, without the hydrogens on carbon. The vacuum lies along +z.", "cell_in_the_plane": [[11.05, 0.0], [-0.3, 10.82]], "molecules": ["C 1.15 9.66 19.03; C 1.64 10.84 18.21; S 3.12 10.41 17.22", "C 7.56 3.99 19.54; C 8.07 4.64 18.27; S 7.02 6.06 17.76", "C 1.10 4.69 20.41; C 1.92 5.53 19.45; S 3.54 4.73 19.12", "C 8.11 -1.32 18.95; C 6.73 -0.98 18.42; S 6.77 0.56 17.41"], "atoms_of_the_face_that_they_are_bonded_to": "Hf 4.50 5.55 16.93; Hf 2.23 10.09 14.74; Hf 7.50 6.66 15.27; Hf 7.88 0.26 15.15; Hf 4.63 1.71 16.00"}, "run_times": ["search for a layer's packing with the learned potential PET-MAD and D3(BJ), 9 runs (113 to 177 atoms): 4 to 546 s each on 32 vCPUs (AMD EPYC).", "r²SCAN+rVV10 relaxation in our DFT code, with the learned potential PET-MAD choosing the steps, 3 runs (105 to 123 atoms): 19 to 148 s each on 16 vCPUs (AMD EPYC).", "r²SCAN+rVV10 single point in our DFT code, with a search for lower electronic states, 11 runs (105 to 153 atoms): 115 to 182 s each on 16 vCPUs (AMD EPYC).", "anneals by molecular dynamics, and relaxations with a learned potential, and not DFT, 8 runs (111 to 153 atoms): 39 to 153 s each on one shared H100.", "r²SCAN+rVV10 start of a relaxation in our DFT code, with the learned potential PET-MAD choosing the steps, 40 runs (111 to 153 atoms): 40 to 139 s each on 16 vCPUs (AMD EPYC, Intel Xeon).", "r²SCAN+rVV10 relaxation of a molecule in our DFT code, with the learned potential PET-MAD choosing the steps, 2 runs (3 to 9 atoms): 27 to 65 s each on 8 vCPUs (AMD EPYC, Intel Xeon).", "r²SCAN+rVV10 single point of a molecule in our DFT code, with a search for lower electronic states, 2 runs (3 to 9 atoms): 22 to 39 s each on 8 vCPUs (AMD EPYC).", "search for a layer's weakest molecule with the learned potential PET-MAD and D3(BJ) (137 atoms): 93 s on 16 vCPUs (AMD EPYC).", "rev-vdW-DF2 single point in our DFT code, with a search for lower electronic states, 6 runs (105 to 135 atoms): 43 to 86 s each on 16 vCPUs (AMD EPYC).", "optB88-vdW single point in our DFT code, with a search for lower electronic states, 6 runs (105 to 135 atoms): 46 to 111 s each on 16 vCPUs (AMD EPYC, Intel Xeon).", "HSE06-D3(BJ) single point in our DFT code, with a search for lower electronic states, 2 runs (105 to 111 atoms): 20 to 22 s each on one H200.", "ωB97M-V single point in our DFT code, with a search for lower electronic states, 3 runs (105 to 117 atoms): 39 to 43 s each on one H200.", "HSE06-D3(BJ) single point in our DFT code, with a search for lower electronic states, 4 runs (117 to 135 atoms): 22 to 29 s each on one H100.", "ωB97M-V single point in our DFT code, with a search for lower electronic states, 3 runs (123 to 135 atoms): 47 to 53 s each on one H100.", "rev-vdW-DF2 single point of a molecule in our DFT code, with a search for lower electronic states, 2 runs (3 to 9 atoms): 15 to 19 s each on 8 vCPUs (AMD EPYC).", "optB88-vdW single point of a molecule in our DFT code, with a search for lower electronic states, 2 runs (3 to 9 atoms): 15 to 24 s each on 8 vCPUs (AMD EPYC).", "HSE06-D3(BJ) single point of a molecule in our DFT code, with a search for lower electronic states, 2 runs (3 to 9 atoms): 15 to 29 s each on 8 vCPUs (AMD EPYC).", "ωB97M-V single point of a molecule in our DFT code, with a search for lower electronic states, 2 runs (3 to 9 atoms): 48 to 73 s each on 8 vCPUs (AMD EPYC)."]}